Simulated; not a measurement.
{"formula": "FeNi12Zn3", "space_group": "P4/mmm", "property": "electric field gradients and quadrupole couplings", "method": {"name": "r²SCAN", "program": "our DFT code", "known_error": "In our tests on 74 crystals, none a known magnet or with a U, 83 quadrupole couplings lay typically 10% from the measured ones, but small ones can be far off, and in four salts with nearly degenerate d orbitals Fe's Mössbauer splittings were mostly 1.6 to 3 times too large."}, "notes": ["The gradients are for atoms at rest. Vzz is the tensor's principal value of largest size. A coupling is the size of eQVzz/h, for the isotope's tabulated quadrupole moment Q (Stone, IAEA, INDC(NDS)-0833, 2021). A site's number counts its element's sites in the structure's order.", "The gradient at Ni2, Ni3, Ni4 and Ni5 is less sure than the known error says. In our repeats of gradients over 0.3 × 10²¹ V/m² that passed our other checks, our DFT code's and VASP's sizes differed by over a quarter at 17 of 48 sites of Ni and 12 of 44 of Ir, against 4% of all others.", "The gradients are those of the magnetic state, whose order, uneven filling of the orbitals or slight distortion can give a site a gradient or an asymmetry that the structure's symmetry forbids. Where it makes a site's atoms differ, the largest is given. An NQR line leaves out the hyperfine field of that order, which would split it.", "The remaining notes are on the crystal's structure and ground state.", "r²SCAN puts the magnetic metals Cr, Fe and Co too low in energy beside many of their compounds, so one that has been made can seem unstable, most of all where that element is among its competing phases.", "r²SCAN can give a metal moments that are too large, or that the real one lacks, and can choose the wrong order."], "caution": "Some of these results are doubtful; see the notes after them.", "structure": {"cell": {"a": 3.53, "c": 14.08}, "sites": [["Fe", "1a", 0, 0, 0], ["Ni", "1c", 0.5, 0.5, 0], ["Ni", "1d", 0.5, 0.5, 0.5], ["Ni", "2h", 0.5, 0.5, 0.2489], ["Ni", "4i", 0, 0.5, 0.1224], ["Ni", "4i", 0, 0.5, 0.3745], ["Zn", "1b", 0, 0, 0.5], ["Zn", "2g", 0, 0, 0.2495]], "relaxed_in": "r²SCAN", "starting_structure": "a calculated one from the Alexandria database"}, "values": {"sites": {"Fe": {"Vzz_1e21_V_per_m2": null}, "Ni1": {"Vzz_1e21_V_per_m2": null}, "Ni2": {"Vzz_1e21_V_per_m2": -0.56, "asymmetry": 0.0, "isotope": "61Ni", "quadrupole_coupling_size_MHz": 2.19, "highest_NQR_line_MHz": 1.1}, "Ni3": {"Vzz_1e21_V_per_m2": 0.4, "asymmetry": 0.0, "isotope": "61Ni", "quadrupole_coupling_size_MHz": 1.55, "highest_NQR_line_MHz": 0.775}, "Ni4": {"Vzz_1e21_V_per_m2": -0.42, "asymmetry": 0.44, "isotope": "61Ni", "quadrupole_coupling_size_MHz": 1.64, "highest_NQR_line_MHz": 0.844}, "Ni5": {"Vzz_1e21_V_per_m2": -0.2, "asymmetry": 0.61, "isotope": "61Ni", "quadrupole_coupling_size_MHz": 0.783, "highest_NQR_line_MHz": 0.415}, "Zn1": {"Vzz_1e21_V_per_m2": 0.05, "asymmetry": 0.0, "Vzz_axis": "along c", "isotope": "67Zn", "quadrupole_coupling_size_MHz": 0.154, "highest_NQR_line_MHz": 0.046}, "Zn2": {"Vzz_1e21_V_per_m2": 0.18, "asymmetry": 0.0, "Vzz_axis": "along c", "isotope": "67Zn", "quadrupole_coupling_size_MHz": 0.531, "highest_NQR_line_MHz": 0.159}}}, "ground_state": {"method": "r²SCAN", "program": "our DFT code", "energy_above_hull_meV_per_atom": 14, "magnetic_order": "ferromagnetic", "kind_of_order_is_decided_in_this_method": false}, "notes_on_the_results": {"notes": ["In 10²¹ V/m², Vzz comes out as +0.01 (asymmetry 0.00) at Fe and +0.15 (asymmetry 0.00) at Ni1. That isn't given as a value, since it changes much with the k-points.", "At Zn1, a coarser mesh of k-points changes the gradient by 35%.", "At Ni2, Ni3, Ni4 and Ni5, a coarser mesh of k-points may change the gradient by up to a quarter, or by 0.04 × 10²¹ V/m² where it is small.", "The remaining notes are on the crystal's structure and ground state.", "The magnetic order is undecided, since the lowest states are too close to rank with confidence."]}, "run_times": {"this_property": ["Our DFT code, r²SCAN single point with electric field gradients, 2 runs (16 atoms, spin-polarised): 66 s (1,014 k-points) and 67 s (512 k-points) on 16 vCPUs."]}}